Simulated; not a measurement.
{"subject": "Diffusion of Zr along the coincidence interface of Cu(111) with two sheets of graphene", "series": ["Solutes and the host's own atoms diffusing along the coincidence interface of Cu(111) with two sheets of graphene, in which the moving element changes", "Diffusion of Zr along interfaces of Cu (fcc), in which the liner or cap changes"], "method": "Plane-wave PAW r²SCAN+rVV10, at a cutoff of 450 eV, with no spin–orbit coupling, zero-point energy, tunnelling or entropy. The periodic cell has 136 sites and one defect, 8.7 Å from its images. Its size is fixed, as are the atoms at its second interface, 15.5 Å away through the Cu and 6.6 Å on the other side. The sheets were kept from sliding as a whole. The perfect crystal's cell has 108 sites, and meshes that are about as dense. A learned potential proposed the defect's forms and the hops between them, some of several atoms at once, from 4.5 Å into the Cu, where heights are negative, to 1.0 Å beyond the interface. The guest wasn't tried on the sites of the C or inside that, where it may lie lower. An optimiser of ours then relaxed on r²SCAN+rVV10's forces the forms that might be lowest, and the forms and saddles of the lowest routes, aiming at 0.03 eV/Å, on 6 k-points and with a Gaussian smearing of 0.25 eV. Those runs had no spin. Hops in which atoms pass from site to site in a ring round the cell were left out. Each relaxed hop was traced from end to end, in steps that move no atom by more than about 1 Å, so a short one may have no points but its ends and its top. No frequencies were calculated. Each energy is a single point on 36 k-points, with a search for lower electronic states, extrapolated from a smearing of 0.15 eV. There the program solves a few k-points and interpolates to the rest, and the search's trials take a coarser mesh. The other methods are such single points on r²SCAN+rVV10's deciding structures, on 36 k-points, scaled to their own volume of Cu: rev-vdW-DF2 (390 eV, lengths × 1.0138) and RPBE+D4 (390 eV, lengths × 0.998). Lengths, charges and moments are r²SCAN+rVV10's. A route is a chain of hops that carries Zr on without end, at least partly along the named direction, and its migration barrier is its highest point over that defect's lowest form. A guest and its vacancy or extra atom travel together, within about half the cell's width, so routes on which they part are left out. Each activation energy counts from the lowest state in its own cell, so where the interface binds the mover it can have a higher one than the crystal and still carry more. An activation energy adds the cost of forming that defect from the lowest state of Zr in the same cell, with the host's atoms taken from or given to the perfect crystal.", "known_errors": "In random cases without a gap, a second search, twice as hard and on another potential, changed the easiest direction's value by 0.03 eV on average (2% of the mean value), and by over 0.1 eV in 4 of 32, and the other direction's by 0.02 eV on average (1% of the mean value), and by over 0.1 eV in 3 of 32. In tests, mostly of metals' grain boundaries, a new search in a cell of about twice the area changed the easiest direction's value by 0.15 eV on average (8% of the mean value), and by over 0.1 eV in 7 of 12, and the other direction's by 0.13 eV on average (6% of the mean value), and by over 0.1 eV in 3 of 11. One ordered boundary or interface at 0 K isn't a real one, which is more disordered and has many routes.", "lab_check": "This sort missed its lab check, of activation energies along wires' interfaces. Differences between liners or caps were off by 0.39 eV, or 128% of their measured size. Real liners and caps are often amorphous, and ours are crystals.", "clean_interface": {"method": "r²SCAN+rVV10", "surface_cells_of_wire_and_partner": [12, 13], "angle_between_their_shortest_lattice_vectors_deg": 16.1, "wire_strain_percent": 0, "partner_principal_strains_percent": [-1.5, -1.5], "wire_thickness_A": 15.5, "partner_thickness_A": 6.6, "wire_atoms_in_a_full_layer": 12, "wire_atoms_added_at_the_interface": 0, "wires_outer_layers": [{"atoms": 12, "spacing_from_the_partners_first_layer_A": 3.26}], "pairs_across_the_interface": {"Cu-C": {"shortest_A": 3.28}}, "work_of_separation_J_m2": 0.49, "work_of_parting_one_layer_within_the_wire_J_m2": 3.25, "found_by": "learned potentials' searches over translations and the number of the wire's atoms, with the lowest forms relaxed in r²SCAN+rVV10. The orientation and termination were chosen, and the interface was kept sharp."}, "doubts": ["Some of these results are doubtful; see the notes after them."], "in_the_perfect_crystal": [{"defect": "Zr on a site", "searched": {"PET-MAD": {"starts": 5, "forms": 1}, "r²SCAN+rVV10": {"forms": 1}}, "forms": [{"form": "A", "Zr": {"neighbours_A": {"Cu": [2.62, 2.62, 2.62, 2.62, 2.62, 2.62, 2.62, 2.62, 2.62, 2.62, 2.62, 2.62]}, "next_atom_beyond_those_A": 3.55, "Voronoi_volume_A3": 12.7, "from_the_nearest_Cu_site_A": 0.0, "Bader_charge_e": 1.51}, "over_the_lowest_form_eV": {"r²SCAN+rVV10": 0.0}}], "lowest_form_over_the_lowest_state_of_Zr_here_eV": {"r²SCAN+rVV10": 0.0, "rev-vdW-DF2": 0.0, "RPBE+D4": 0.0}}, {"defect": "Zr in place of Cu, with one Cu vacancy", "searched": {"PET-MAD": {"starts": 20, "forms": 6, "paths": 9}, "r²SCAN+rVV10": {"forms": 2, "paths": 2}}, "forms": [{"form": "A", "Zr": {"neighbours_A": {"Cu": [2.56, 2.56, 2.56, 2.56, 2.63, 2.63, 2.73, 2.73, 2.73, 2.73, 2.83]}, "next_atom_beyond_those_A": 3.23, "Voronoi_volume_A3": 14.4, "from_the_nearest_Cu_site_A": 0.35, "Bader_charge_e": 1.55}, "emptiest_Cu_site_before_it_was_emptied": {"neighbours_A": {"Cu": [2.52, 2.52, 2.52, 2.52, 2.52, 2.52, 2.52, 2.52, 2.52, 2.52, 2.52, 2.52]}, "next_atom_beyond_those_A": 3.56, "Voronoi_volume_A3": 11.3}, "nearest_atom_to_that_site_now_A": 2.16, "Zr_to_that_A": 2.16, "over_the_lowest_form_eV": {"r²SCAN+rVV10": 0.0}}, {"form": "B", "Zr": {"neighbours_A": {"Cu": [2.61, 2.62, 2.62, 2.62, 2.62, 2.62, 2.62, 2.63, 2.63, 2.63, 2.63, 2.63]}, "next_atom_beyond_those_A": 3.53, "Voronoi_volume_A3": 12.8, "from_the_nearest_Cu_site_A": 0.03, "Bader_charge_e": 1.51}, "emptiest_Cu_site_before_it_was_emptied": {"neighbours_A": {"Cu": [2.52, 2.52, 2.52, 2.52, 2.52, 2.52, 2.52, 2.52, 2.52, 2.52, 2.52, 2.52]}, "next_atom_beyond_those_A": 3.56, "Voronoi_volume_A3": 11.3}, "nearest_atom_to_that_site_now_A": 2.4, "Zr_to_that_A": 4.33, "over_the_lowest_form_eV": {"r²SCAN+rVV10": 0.26}}], "lowest_form_over_the_lowest_state_of_Zr_here_eV": {"r²SCAN+rVV10": 0.93, "rev-vdW-DF2": 0.88, "RPBE+D4": 1.33}, "main_hops": [{"hop": 1, "between_forms": ["A", "A"], "atoms_that_move_A": [["Zr", 1.81]], "Zr_at_the_top": {"neighbours_A": {"Cu": [2.48, 2.48, 2.48, 2.48, 2.79, 2.79, 2.8, 2.8]}, "next_atom_beyond_those_A": 3.26, "Voronoi_volume_A3": 15.5, "Bader_charge_e": 1.59}, "top_over_its_two_ends_eV": {"r²SCAN+rVV10": [0.27, 0.27]}, "top_over_the_lowest_form_eV": {"r²SCAN+rVV10": 0.27}}, {"hop": 2, "between_forms": ["A", "B"], "atoms_that_move_A": [["Cu", 2.38]], "Cu_at_the_top": {"neighbours_A": {"Cu": [2.32, 2.33, 2.33, 2.34]}, "next_atom_beyond_those_A": 2.69, "Voronoi_volume_A3": 14.2, "Bader_charge_e": -0.0}, "top_over_its_two_ends_eV": {"r²SCAN+rVV10": [0.73, 0.46]}, "top_over_the_lowest_form_eV": {"r²SCAN+rVV10": 0.73}}], "lowest_route_in_any_direction": {"hops_in_a_repeat": 7, "repeat_A": 2.52, "highest_hop": 2, "migration_barrier_eV": {"r²SCAN+rVV10": 0.73, "rev-vdW-DF2": 0.61, "RPBE+D4": 0.75}}}, {"defect": "Zr as an interstitial, or on a site beside an interstitial Cu atom", "not_calculated": "The learned potential put this defect's forms, and any routes that it found, over 1 eV above another's."}], "at_the_interface": [{"defect": "Zr on a site", "searched": {"PET-MAD": {"starts": 24, "forms": 8}, "r²SCAN+rVV10": {"forms": 3}}, "forms": [{"form": "A", "Zr": {"height_A": -0.72, "neighbours_A": {"C": [2.61, 2.61, 2.68, 2.69, 2.75, 2.76], "Cu": [2.68, 2.69, 2.7, 2.72, 2.73, 2.74]}, "next_atom_beyond_those_A": 3.18, "Voronoi_volume_A3": 15.1, "from_the_nearest_Cu_site_A": 0.94, "Bader_charge_e": 1.55}, "over_the_lowest_form_eV": {"r²SCAN+rVV10": 0.0}}], "lowest_form_over_the_lowest_state_of_Zr_here_eV": {"r²SCAN+rVV10": 0.0, "rev-vdW-DF2": 0.0, "RPBE+D4": 0.0}}, {"defect": "Zr in place of Cu, with one Cu vacancy", "searched": {"PET-MAD": {"starts": 216, "forms": 184, "paths": 482}, "r²SCAN+rVV10": {"forms": 35, "paths": 21, "further_tops_looked_at": 24}}, "forms": [{"form": "A", "Zr": {"height_A": -0.72, "neighbours_A": {"C": [2.61, 2.61, 2.67, 2.68, 2.74, 2.74], "Cu": [2.68, 2.68, 2.7, 2.73, 2.73, 2.74]}, "next_atom_beyond_those_A": 3.18, "Voronoi_volume_A3": 15.0, "from_the_nearest_Cu_site_A": 0.94, "Bader_charge_e": 1.56}, "emptiest_Cu_site_before_it_was_emptied": {"height_A": -1.63, "neighbours_A": {"Cu": [2.5, 2.5, 2.5, 2.52, 2.52, 2.52, 2.52, 2.52, 2.52]}, "next_atom_beyond_those_A": 3.28, "Voronoi_volume_A3": 14.2}, "nearest_atom_to_that_site_now_A": 2.3, "Zr_to_that_A": 4.91, "over_the_lowest_form_eV": {"r²SCAN+rVV10": 0.0}}, {"form": "B", "Zr": {"height_A": -0.72, "neighbours_A": {"C": [2.6, 2.61, 2.67, 2.68, 2.73, 2.74], "Cu": [2.67, 2.68, 2.71, 2.72, 2.73, 2.73]}, "next_atom_beyond_those_A": 3.18, "Voronoi_volume_A3": 15.0, "from_the_nearest_Cu_site_A": 0.94, "Bader_charge_e": 1.54}, "emptiest_Cu_site_before_it_was_emptied": {"height_A": -1.63, "neighbours_A": {"Cu": [2.5, 2.5, 2.5, 2.52, 2.52, 2.52, 2.52, 2.52, 2.52]}, "next_atom_beyond_those_A": 3.28, "Voronoi_volume_A3": 14.2}, "nearest_atom_to_that_site_now_A": 2.36, "Zr_to_that_A": 4.25, "over_the_lowest_form_eV": {"r²SCAN+rVV10": 0.08}}, {"form": "C", "Zr": {"height_A": -0.81, "neighbours_A": {"C": [2.6, 2.64, 2.68, 2.75, 2.8, 2.82], "Cu": [2.69, 2.69, 2.71, 2.71, 2.73, 3.01, 3.12, 3.13]}, "next_atom_beyond_those_A": 3.51, "Voronoi_volume_A3": 16.4, "from_the_nearest_Cu_site_A": 0.84, "Bader_charge_e": 1.54}, "emptiest_Cu_site_before_it_was_emptied": {"height_A": -1.63, "neighbours_A": {"Cu": [2.5, 2.5, 2.5, 2.52, 2.52, 2.52, 2.52, 2.52, 2.52]}, "next_atom_beyond_those_A": 3.28, "Voronoi_volume_A3": 14.2}, "nearest_atom_to_that_site_now_A": 2.33, "Zr_to_that_A": 2.75, "over_the_lowest_form_eV": {"r²SCAN+rVV10": 0.16}}, {"form": "D", "Zr": {"height_A": -0.94, "neighbours_A": {"C": [2.57, 2.74, 2.76, 3.1, 3.12], "Cu": [2.62, 2.66, 2.71, 2.77, 2.77, 2.88, 3.04, 3.08]}, "next_atom_beyond_those_A": 3.28, "Voronoi_volume_A3": 17.3, "from_the_nearest_Cu_site_A": 0.77, "Bader_charge_e": 1.54}, "emptiest_Cu_site_before_it_was_emptied": {"height_A": -1.63, "neighbours_A": {"Cu": [2.5, 2.5, 2.5, 2.52, 2.52, 2.52, 2.52, 2.52, 2.52]}, "next_atom_beyond_those_A": 3.43, "Voronoi_volume_A3": 14.2}, "nearest_atom_to_that_site_now_A": 2.33, "Zr_to_that_A": 2.38, "over_the_lowest_form_eV": {"r²SCAN+rVV10": 0.32}}, {"form": "E", "Zr": {"height_A": -0.79, "neighbours_A": {"C": [2.52, 2.62, 2.74, 2.94, 3.05, 3.16], "Cu": [2.64, 2.67, 2.67, 2.71, 2.73, 2.74, 3.11, 3.16, 3.21]}, "next_atom_beyond_those_A": 3.22, "Voronoi_volume_A3": 15.6, "from_the_nearest_Cu_site_A": 0.91, "Bader_charge_e": 1.54}, "emptiest_Cu_site_before_it_was_emptied": {"height_A": -1.63, "neighbours_A": {"Cu": [2.5, 2.5, 2.5, 2.51, 2.52, 2.52, 2.52, 2.52, 2.52]}, "next_atom_beyond_those_A": 3.35, "Voronoi_volume_A3": 14.2}, "nearest_atom_to_that_site_now_A": 2.25, "Zr_to_that_A": 4.16, "over_the_lowest_form_eV": {"r²SCAN+rVV10": 0.35}}], "lowest_form_over_the_lowest_state_of_Zr_here_eV": {"r²SCAN+rVV10": 0.89, "rev-vdW-DF2": 0.78, "RPBE+D4": 1.09}, "main_hops": [{"hop": 1, "between_forms": ["C", "D"], "atoms_that_move_A": [["Zr", 2.37]], "Zr_at_the_top": {"height_A": -1.09, "neighbours_A": {"Cu": [2.49, 2.51, 2.7, 3.07, 3.08], "C": [2.58, 2.86, 2.98, 3.06]}, "next_atom_beyond_those_A": 3.3, "Voronoi_volume_A3": 19.0, "Bader_charge_e": 1.55}, "top_over_its_two_ends_eV": {"r²SCAN+rVV10": [0.68, 0.53]}, "top_over_the_lowest_form_eV": {"r²SCAN+rVV10": 0.85}}, {"hop": 2, "between_forms": ["one that isn't listed", "one that isn't listed"], "atoms_that_move_A": [["Cu", 2.3]], "Cu_at_the_top": {"height_A": -2.59, "neighbours_A": {"Cu": [2.34, 2.35, 2.35, 2.35]}, "next_atom_beyond_those_A": 2.66, "Voronoi_volume_A3": 15.0, "Bader_charge_e": -0.07}, "top_over_the_lowest_form_eV": {"r²SCAN+rVV10": 0.85}}, {"hop": 3, "between_forms": ["one that isn't listed", "one that isn't listed"], "atoms_that_move_A": [["Zr", 2.17]], "Zr_at_the_top": {"height_A": -1.08, "neighbours_A": {"Cu": [2.48, 2.51, 2.71], "C": [2.66, 2.71]}, "next_atom_beyond_those_A": 3.06, "Voronoi_volume_A3": 19.0, "Bader_charge_e": 1.55}, "top_over_the_lowest_form_eV": {"r²SCAN+rVV10": 0.85}}, {"hop": 4, "between_forms": ["D", "E"], "atoms_that_move_A": [["Cu", 2.44]], "Cu_at_the_top": {"height_A": -1.59, "neighbours_A": {"Cu": [2.3, 2.35, 2.37, 2.61, 2.64]}, "next_atom_beyond_those_A": 3.05, "Voronoi_volume_A3": 17.7, "Bader_charge_e": -0.03}, "top_over_its_two_ends_eV": {"r²SCAN+rVV10": [0.59, 0.55]}, "top_over_the_lowest_form_eV": {"r²SCAN+rVV10": 0.91}}], "lowest_route_along_[-101]": {"hops_in_a_repeat": 21, "repeat_A": {"[-101]": 7.55, "[1-21]": 4.36}, "highest_hop": 4, "migration_barrier_eV": {"r²SCAN+rVV10": 0.91, "rev-vdW-DF2": 0.91}}, "lowest_route_along_[1-21]": {"hops_in_a_repeat": 21, "repeat_A": {"[-101]": 7.55, "[1-21]": 4.36}, "highest_hop": 4, "migration_barrier_eV": {"r²SCAN+rVV10": 0.91, "rev-vdW-DF2": 0.91}}}, {"defect": "Zr as an interstitial, or on a site beside an interstitial Cu atom", "searched": {"PET-MAD": {"starts": 153, "forms": 59, "paths": 330}, "r²SCAN+rVV10": {"forms": 14, "paths": 6, "further_tops_looked_at": 12}}, "forms": [{"form": "A", "Zr": {"height_A": -0.64, "neighbours_A": {"C": [2.59, 2.65, 2.67, 2.73, 2.78, 2.78], "Cu": [2.71, 2.72, 2.73, 2.74, 2.78, 2.78, 3.05]}, "next_atom_beyond_those_A": 3.29, "Voronoi_volume_A3": 15.6, "from_the_nearest_Cu_site_A": 1.01, "Bader_charge_e": 1.58}, "Cu_atom_farthest_off_a_site": {"height_A": -0.08, "neighbours_A": {"C": [2.05, 2.08], "Cu": [2.28, 2.29, 2.36]}, "next_atom_beyond_those_A": 2.61, "Voronoi_volume_A3": 13.3, "from_the_nearest_Cu_site_A": 2.11}, "Zr_to_that_A": 3.05, "host_atoms_well_off_their_sites": 1, "over_the_lowest_form_eV": {"r²SCAN+rVV10": 0.0}}, {"form": "B", "Zr": {"height_A": -0.65, "neighbours_A": {"C": [2.64, 2.64, 2.67, 2.7, 2.76, 2.79], "Cu": [2.72, 2.72, 2.73, 2.75, 2.75, 2.76]}, "next_atom_beyond_those_A": 3.19, "Voronoi_volume_A3": 15.7, "from_the_nearest_Cu_site_A": 1.0, "Bader_charge_e": 1.58}, "Cu_atom_farthest_off_a_site": {"height_A": -0.06, "neighbours_A": {"C": [2.06, 2.08, 2.51], "Cu": [2.25, 2.28, 2.46]}, "next_atom_beyond_those_A": 2.64, "Voronoi_volume_A3": 13.4, "from_the_nearest_Cu_site_A": 1.94}, "Zr_to_that_A": 3.19, "host_atoms_well_off_their_sites": 1, "over_the_lowest_form_eV": {"r²SCAN+rVV10": 0.05}}, {"form": "C", "Zr": {"height_A": -0.64, "neighbours_A": {"C": [2.62, 2.62, 2.69, 2.74, 2.76, 2.82], "Cu": [2.7, 2.71, 2.73, 2.75, 2.76, 2.77]}, "next_atom_beyond_those_A": 3.17, "Voronoi_volume_A3": 15.7, "from_the_nearest_Cu_site_A": 1.02, "Bader_charge_e": 1.58}, "Cu_atom_farthest_off_a_site": {"height_A": -0.08, "neighbours_A": {"C": [2.03, 2.12, 2.47], "Cu": [2.25, 2.26, 2.49]}, "next_atom_beyond_those_A": 2.66, "Voronoi_volume_A3": 13.4, "from_the_nearest_Cu_site_A": 1.95}, "Zr_to_that_A": 3.17, "host_atoms_well_off_their_sites": 1, "over_the_lowest_form_eV": {"r²SCAN+rVV10": 0.1}}, {"form": "D", "Zr": {"height_A": -0.06, "neighbours_A": {"C": [2.44, 2.44, 2.45, 2.45, 2.45, 2.45], "Cu": [2.47, 2.47, 2.47]}, "next_atom_beyond_those_A": 3.22, "Voronoi_volume_A3": 15.2, "from_the_nearest_Cu_site_A": 2.13, "Bader_charge_e": 1.62}, "over_the_lowest_form_eV": {"r²SCAN+rVV10": 0.87}}, {"form": "E", "Zr": {"height_A": -0.07, "neighbours_A": {"Cu": [2.36, 2.55, 2.65, 2.85], "C": [2.44, 2.45, 2.45, 2.45, 2.45, 2.46]}, "next_atom_beyond_those_A": 3.19, "Voronoi_volume_A3": 15.3, "from_the_nearest_Cu_site_A": 1.76, "Bader_charge_e": 1.61}, "over_the_lowest_form_eV": {"r²SCAN+rVV10": 0.89}}], "lowest_form_over_the_lowest_state_of_Zr_here_eV": {"r²SCAN+rVV10": 0.95, "rev-vdW-DF2": 0.89, "RPBE+D4": 1.22}, "main_hops": [{"hop": 1, "between_forms": ["one that isn't listed", "one that isn't listed"], "atoms_that_move_A": [["Zr", 2.38]], "Zr_at_the_top": {"height_A": -0.06, "neighbours_A": {"C": [2.3, 2.31, 2.6, 2.63, 2.77, 2.8], "Cu": [2.38, 2.5, 2.68, 2.76]}, "next_atom_beyond_those_A": 2.98, "Voronoi_volume_A3": 15.6, "Bader_charge_e": 1.6}, "top_over_the_lowest_form_eV": {"r²SCAN+rVV10": 1.16}}, {"hop": 2, "between_forms": ["E", "one that isn't listed"], "atoms_that_move_A": [["Zr", 2.43]], "Zr_at_the_top": {"height_A": -0.08, "neighbours_A": {"C": [2.31, 2.31, 2.66, 2.68, 2.73, 2.76], "Cu": [2.39, 2.5, 2.54]}, "next_atom_beyond_those_A": 3.0, "Voronoi_volume_A3": 15.6, "Bader_charge_e": 1.6}, "top_over_the_lowest_form_eV": {"r²SCAN+rVV10": 1.18}}, {"hop": 3, "between_forms": ["D", "E"], "atoms_that_move_A": [["Zr", 2.42]], "Zr_at_the_top": {"height_A": -0.09, "neighbours_A": {"C": [2.28, 2.37, 2.55, 2.62, 2.84], "Cu": [2.43, 2.45, 2.51]}, "next_atom_beyond_those_A": 2.92, "Voronoi_volume_A3": 15.7, "Bader_charge_e": 1.6}, "top_over_its_two_ends_eV": {"r²SCAN+rVV10": [0.34, 0.32]}, "top_over_the_lowest_form_eV": {"r²SCAN+rVV10": 1.2}}], "lowest_route_along_[-101]": {"hops_in_a_repeat": 5, "repeat_A": {"[-101]": 7.55, "[1-21]": 4.36}, "highest_hop": 3, "migration_barrier_eV": {"r²SCAN+rVV10": 1.2, "rev-vdW-DF2": 1.11, "RPBE+D4": 1.0}}, "lowest_route_along_[1-21]": {"hops_in_a_repeat": 5, "repeat_A": {"[-101]": 7.55, "[1-21]": 4.36}, "highest_hop": 3, "migration_barrier_eV": {"r²SCAN+rVV10": 1.2, "rev-vdW-DF2": 1.11, "RPBE+D4": 1.0}}}], "result": {"in the perfect crystal": {"carried_in_r²SCAN+rVV10_by": "Zr in place of Cu, with one Cu vacancy", "activation_energy_eV": {"r²SCAN+rVV10": 1.66, "rev-vdW-DF2": 1.49, "RPBE+D4": 2.08}}, "along [-101]": {"carried_in_r²SCAN+rVV10_by": "Zr in place of Cu, with one Cu vacancy", "activation_energy_eV": {"r²SCAN+rVV10": 1.8, "rev-vdW-DF2": 1.69}}, "along [1-21]": {"carried_in_r²SCAN+rVV10_by": "Zr in place of Cu, with one Cu vacancy", "activation_energy_eV": {"r²SCAN+rVV10": 1.8, "rev-vdW-DF2": 1.69}}, "segregation_energy_eV_negative_if_bound": {"r²SCAN+rVV10": -1.11, "rev-vdW-DF2": -0.82, "RPBE+D4": -1.1}, "easiest_top_over_the_lowest_state_in_the_perfect_crystal_eV": {"r²SCAN+rVV10": 0.69, "rev-vdW-DF2": 0.87}, "easiest_direction_less_the_perfect_crystal_eV": {"r²SCAN+rVV10": 0.13, "rev-vdW-DF2": 0.2}, "agreement": "The methods agree on the sign. In r²SCAN+rVV10 and rev-vdW-DF2 the activation energy is higher along the interface. They span 0.07 eV, or 35% of the largest.", "with_the_segregation_energy_counted": {"about": "That difference plus the segregation energy is the change in the activation energy of the flux of Zr, while it's dilute and in equilibrium with the perfect crystal. A strongly bound one soon fills its sites, and then gains less.", "easiest_direction_less_the_perfect_crystal_eV": {"r²SCAN+rVV10": -0.97, "rev-vdW-DF2": -0.62}, "agreement": "The methods agree on the sign. In r²SCAN+rVV10 and rev-vdW-DF2 that flux has a lower activation energy along the interface. They span 0.35 eV, or 36% of the largest."}, "log10_rates": {"about": "The common logarithm of (kT/h) exp(−E/kT), per second, with that activation energy as E. The prefactor is assumed, and entropies and correlation are left out, so it may be off by a few powers of ten.", "at_100_C": {"easiest direction": {"r²SCAN+rVV10": -11.4, "rev-vdW-DF2": -9.9, "spread": 1.5}, "perfect crystal": {"r²SCAN+rVV10": -9.5, "rev-vdW-DF2": -7.2, "RPBE+D4": -15.2, "spread": 8.0}}, "at_400_C": {"easiest direction": {"r²SCAN+rVV10": -0.3, "rev-vdW-DF2": 0.5, "spread": 0.8}, "perfect crystal": {"r²SCAN+rVV10": 0.7, "rev-vdW-DF2": 2.0, "RPBE+D4": -2.4, "spread": 4.4}}}}, "structures": {"of": "Zr in place of Cu, with one Cu vacancy, at the interface, relaxed in r²SCAN+rVV10", "cell_A": [[7.5521, 4.3602, 0.0], [-7.5521, 4.3602, 0.0], [0.0, 0.0, 22.0995]], "interface_at_z_A": 11.05, "symbols": "C C C C C C C C C C C C C C C C C C C C C C C C C C Cu Cu Cu Cu Cu Cu Cu Cu Cu Cu Cu Cu C C C C C C C C C C C C C C C C C C C C C C C C C C Cu Cu Cu Cu Cu Cu Cu Cu Cu Cu Cu Cu Cu Cu Cu Cu Cu Cu Cu Cu Cu Cu Cu Cu Cu Cu Cu Cu Cu Cu Cu Cu Cu Cu Cu Cu Cu Cu Cu Cu Cu Cu Cu Cu Cu Cu Cu Cu Cu Cu Cu Cu Cu Cu Cu Cu Cu Cu Cu Cu Cu Cu Cu Cu Cu Cu Cu Cu Cu Cu Zr", "lowest_form_A": [[5.22, 5.0, 16.0], [4.83, 3.66, 16.0], [2.9, 5.67, 15.99], [2.51, 4.33, 15.99], [3.48, 3.32, 15.99], [3.09, 1.98, 15.99], [0.57, 6.34, 15.98], [0.19, 5.0, 15.98], [1.15, 3.99, 15.98], [0.77, 2.65, 15.99], [1.73, 1.64, 15.99], [1.35, 0.3, 15.99], [5.8, 2.65, 15.99], [5.41, 1.31, 15.99], [6.38, 0.3, 15.98], [6.0, -1.04, 15.99], [6.96, -2.05, 15.99], [6.58, -3.39, 16.0], [7.54, 4.33, 15.99], [7.16, 2.98, 15.99], [4.06, 0.97, 15.99], [3.67, -0.37, 15.99], [4.64, -1.38, 15.99], [4.25, 6.0, 16.0], [2.32, -0.7, 15.99], [1.93, 6.67, 15.99], [3.96, 5.72, 19.25], [2.7, -0.82, 19.25], [0.18, 7.9, 19.25], [6.48, -3.0, 19.25], [5.22, -0.82, 19.25], [1.45, 1.36, 19.25], [0.19, 3.54, 19.26], [6.48, 1.36, 19.26], [3.96, 1.36, 19.25], [2.7, 3.54, 19.25], [1.44, 5.73, 19.26], [5.22, 3.54, 19.25], [5.23, 5.0, 12.6], [3.86, 4.66, 12.62], [2.89, 5.68, 12.62], [1.54, 5.34, 12.66], [3.48, 3.32, 12.68], [2.12, 2.99, 12.71], [0.57, 6.35, 12.68], [6.77, 1.65, 12.68], [1.16, 4.0, 12.7], [7.36, -0.7, 12.66], [1.74, 1.65, 12.71], [0.38, 1.32, 12.68], [5.8, 2.66, 12.68], [4.45, 2.32, 12.69], [6.39, 0.31, 12.65], [5.03, -0.02, 12.62], [6.98, -2.04, 12.64], [5.62, -2.38, 12.58], [7.55, 4.33, 12.69], [6.2, 3.99, 12.66], [4.06, 0.98, 12.67], [2.71, 0.65, 12.68], [4.65, -1.36, 12.57], [3.28, -1.7, 12.59], [2.31, -0.69, 12.65], [0.96, 7.69, 12.68], [5.24, 5.01, 21.29], [3.98, -1.52, 21.29], [1.46, 7.2, 21.29], [0.2, 0.66, 21.29], [6.5, -1.53, 21.29], [2.72, 0.66, 21.29], [1.46, 2.84, 21.29], [0.2, 5.01, 21.29], [5.24, 0.66, 21.29], [3.98, 2.84, 21.29], [2.72, 5.02, 21.29], [6.5, 2.84, 21.29], [6.52, 4.31, 1.24], [5.26, -2.23, 1.24], [2.74, 6.49, 1.25], [1.48, -0.05, 1.24], [0.22, 2.13, 1.24], [4.0, -0.05, 1.24], [2.74, 2.13, 1.24], [1.48, 4.31, 1.24], [6.52, -0.05, 1.24], [5.26, 2.13, 1.24], [4.0, 4.31, 1.24], [0.22, 6.49, 1.24], [0.25, 7.96, 3.3], [6.53, -2.94, 3.3], [4.02, 5.78, 3.31], [2.76, -0.76, 3.3], [1.5, 1.42, 3.29], [5.27, -0.76, 3.3], [4.02, 1.42, 3.3], [2.76, 3.6, 3.3], [0.24, 3.6, 3.3], [6.54, 1.42, 3.3], [5.28, 3.6, 3.3], [1.5, 5.78, 3.3], [1.52, 7.24, 5.37], [0.26, 0.72, 5.34], [5.3, 5.08, 5.37], [4.03, -1.47, 5.37], [2.78, 0.71, 5.34], [6.54, -1.46, 5.36], [5.29, 0.71, 5.35], [4.05, 2.9, 5.36], [1.52, 2.9, 5.34], [0.26, 5.08, 5.36], [6.56, 2.89, 5.36], [2.78, 5.07, 5.37], [2.82, 6.54, 7.45], [1.53, 0.0, 7.38], [6.57, 4.36, 7.39], [5.3, -2.18, 7.45], [4.06, 0.01, 7.39], [0.28, 2.19, 7.37], [6.58, 0.03, 7.41], [5.33, 2.17, 7.42], [2.8, 2.19, 7.38], [1.54, 4.38, 7.4], [0.26, 6.53, 7.44], [4.06, 4.39, 7.45], [2.8, -0.66, 9.43], [0.31, 8.02, 9.4], [6.64, -2.89, 9.41], [5.34, -0.64, 9.4], [1.56, 1.48, 9.42], [0.3, 3.65, 9.39], [4.05, 1.49, 9.4], [2.8, 3.64, 9.44], [1.54, 5.82, 9.43], [5.36, 3.63, 9.41], [4.12, 5.88, 10.33]], "top_of_the_easiest_route_A": [[5.22, 5.0, 16.0], [4.83, 3.66, 16.0], [2.9, 5.67, 15.99], [2.51, 4.33, 15.99], [3.48, 3.32, 15.99], [3.09, 1.98, 15.99], [0.57, 6.34, 15.98], [0.19, 5.0, 15.98], [1.15, 3.99, 15.98], [0.77, 2.65, 15.99], [1.73, 1.64, 15.99], [1.35, 0.3, 15.99], [5.8, 2.65, 15.99], [5.41, 1.31, 15.99], [6.38, 0.3, 15.98], [6.0, -1.04, 15.99], [6.96, -2.05, 15.99], [6.58, -3.39, 16.0], [7.54, 4.33, 15.99], [7.16, 2.98, 15.99], [4.06, 0.97, 15.99], [3.67, -0.37, 15.99], [4.64, -1.38, 15.99], [4.25, 6.0, 16.0], [2.32, -0.7, 15.99], [1.93, 6.67, 15.99], [3.96, 5.72, 19.25], [2.7, -0.82, 19.25], [0.18, 7.9, 19.25], [6.48, -3.0, 19.25], [5.22, -0.82, 19.25], [1.45, 1.36, 19.25], [0.19, 3.54, 19.26], [6.48, 1.36, 19.26], [3.96, 1.36, 19.25], [2.7, 3.54, 19.25], [1.44, 5.73, 19.26], [5.22, 3.54, 19.25], [5.22, 5.0, 12.66], [3.87, 4.66, 12.67], [2.9, 5.67, 12.68], [1.55, 5.34, 12.64], [3.49, 3.32, 12.63], [2.13, 2.99, 12.56], [0.58, 6.34, 12.68], [6.78, 1.65, 12.69], [1.16, 4.0, 12.58], [7.35, -0.7, 12.62], [1.74, 1.64, 12.55], [0.38, 1.3, 12.52], [5.81, 2.65, 12.68], [4.45, 2.32, 12.66], [6.38, 0.31, 12.68], [5.03, -0.03, 12.71], [6.96, -2.05, 12.57], [5.6, -2.38, 12.64], [7.55, 4.32, 12.58], [6.19, 3.99, 12.64], [4.06, 0.97, 12.68], [2.71, 0.64, 12.63], [4.64, -1.37, 12.71], [3.29, -1.71, 12.7], [2.32, -0.7, 12.66], [0.97, 7.68, 12.64], [5.26, 4.96, 21.29], [3.99, -1.58, 21.29], [1.48, 7.14, 21.29], [0.22, 0.6, 21.29], [6.51, -1.58, 21.3], [2.74, 0.6, 21.29], [1.48, 2.78, 21.3], [0.22, 4.96, 21.3], [5.26, 0.6, 21.29], [4.0, 2.78, 21.29], [2.74, 4.96, 21.29], [6.52, 2.78, 21.29], [6.56, 4.2, 1.24], [5.3, -2.35, 1.25], [2.77, 6.38, 1.25], [1.52, -0.16, 1.25], [0.26, 2.02, 1.25], [4.04, -0.17, 1.25], [2.78, 2.02, 1.25], [1.52, 4.2, 1.26], [6.56, -0.16, 1.25], [5.3, 2.01, 1.24], [4.04, 4.19, 1.24], [0.26, 6.38, 1.25], [0.3, 7.8, 3.3], [6.6, -3.1, 3.31], [4.07, 5.61, 3.3], [2.81, -0.93, 3.31], [1.56, 1.26, 3.31], [5.33, -0.94, 3.31], [4.08, 1.25, 3.29], [2.81, 3.44, 3.31], [0.3, 3.44, 3.33], [6.59, 1.25, 3.31], [5.34, 3.43, 3.28], [1.55, 5.62, 3.32], [1.59, 7.03, 5.39], [0.34, 0.5, 5.37], [5.36, 4.86, 5.33], [4.11, -1.7, 5.36], [2.85, 0.48, 5.36], [6.64, -1.69, 5.4], [5.38, 0.47, 5.37], [4.12, 2.67, 5.32], [1.58, 2.67, 5.39], [0.33, 4.86, 5.41], [6.64, 2.66, 5.34], [2.83, 4.84, 5.37], [2.89, 6.25, 7.42], [1.61, -0.28, 7.45], [6.63, 4.08, 7.33], [5.45, -2.46, 7.43], [4.14, -0.28, 7.4], [0.38, 1.88, 7.56], [6.71, -0.31, 7.49], [5.45, 1.88, 7.37], [2.95, 1.93, 7.35], [1.61, 4.05, 7.48], [0.39, 6.31, 7.49], [4.16, 4.1, 7.36], [4.25, 5.5, 9.42], [2.93, -1.08, 9.44], [-0.02, 8.81, 9.46], [5.41, -1.04, 9.43], [2.02, 1.15, 9.39], [6.78, 1.14, 9.47], [4.34, 1.14, 9.44], [3.03, 3.35, 9.44], [1.7, 5.45, 9.47], [5.46, 3.3, 9.36], [0.41, 3.01, 10.22]]}, "notes_on_the_results": {"doubts": ["For Zr on a site, at the interface: in RPBE+D4, the program warns that its dispersion energy at its lowest form may not compare with other structures'.", "For Zr in place of Cu, with one Cu vacancy, at the interface: in RPBE+D4, the program warns that its dispersion energy at its lowest form may not compare with other structures'.", "For Zr in place of Cu, with one Cu vacancy, at the interface: in RPBE+D4, the point that the search took for its top along [-101] lies under its lowest form or another point of that route, so no barrier is given, nor any value that this route might decide.", "For Zr in place of Cu, with one Cu vacancy, at the interface: in RPBE+D4, the program warns that its dispersion energy at its highest point along [-101] may not compare with other structures'.", "For Zr in place of Cu, with one Cu vacancy, at the interface: in RPBE+D4, the point that the search took for its top along [1-21] lies under its lowest form or another point of that route, so no barrier is given, nor any value that this route might decide.", "For Zr in place of Cu, with one Cu vacancy, at the interface: in RPBE+D4, the program warns that its dispersion energy at its highest point along [1-21] may not compare with other structures'.", "For Zr as an interstitial, or on a site beside an interstitial Cu atom, at the interface: in RPBE+D4, the program warns that its dispersion energy at its lowest form may not compare with other structures'.", "For Zr as an interstitial, or on a site beside an interstitial Cu atom, at the interface: in RPBE+D4, the program warns that its dispersion energy at its highest point along [-101] may not compare with other structures'.", "For Zr as an interstitial, or on a site beside an interstitial Cu atom, at the interface: in RPBE+D4, the program warns that its dispersion energy at its highest point along [1-21] may not compare with other structures'."]}, "run_times": ["r²SCAN+rVV10 stresses of the perfect crystal, for its lattice, in the DFT code (1 atoms): 5 s on 16 vCPUs (AMD EPYC).", "search for forms and paths on the learned potential PET-MAD, 26 runs (107 to 137 atoms): 2 to 5,309 s each on 8 vCPUs (AMD EPYC, Intel Xeon).", "search for forms and paths on the learned potential PET-MAD, 2 runs (135 to 137 atoms): 2,504 to 3,385 s each on 16 vCPUs (AMD EPYC).", "force constants on the learned potential PET-MAD, from which DFT's optimiser starts, 21 runs (135 to 137 atoms): 40 to 318 s each on 8 vCPUs (AMD EPYC, Intel Xeon).", "r²SCAN+rVV10 relaxations of forms, paths and saddles in the DFT code, 27 runs (135 to 137 atoms): 15 to 166 s each on one H100.", "r²SCAN+rVV10 single point, with a search for lower electronic states, in the DFT code, 23 runs (107 to 137 atoms): 34 to 47 s each on one H100.", "rev-vdW-DF2 stresses of the perfect crystal, for its lattice, in the DFT code (1 atoms): 6 s on 16 vCPUs (AMD EPYC).", "rev-vdW-DF2 single point, with a search for lower electronic states, in the DFT code, 8 runs (135 to 137 atoms): 22 to 34 s each on one H100.", "RPBE+D4 stresses of the perfect crystal, for its lattice, in the DFT code (1 atoms): 6 s on 16 vCPUs (AMD EPYC).", "RPBE+D4 single point, with a search for lower electronic states, in the DFT code, 8 runs (135 to 137 atoms): 20 to 26 s each on one H100.", "r²SCAN+rVV10 single point, with a search for lower electronic states, in the DFT code, 2 runs (108 to 136 atoms): 32 to 34 s each on one H200.", "rev-vdW-DF2 single point, with a search for lower electronic states, in the DFT code (136 atoms): 27 s on one H200.", "RPBE+D4 single point, with a search for lower electronic states, in the DFT code (136 atoms): 23 s on one H200.", "r²SCAN+rVV10 relaxations of forms, paths and saddles in the DFT code, 5 runs (107 to 108 atoms): 174 to 329 s each on 8 vCPUs (AMD EPYC 9755).", "rev-vdW-DF2 single point, with a search for lower electronic states, in the DFT code, 4 runs (107 to 108 atoms): 473 to 925 s each on 8 vCPUs (AMD EPYC, AMD EPYC 9755).", "RPBE+D4 single point, with a search for lower electronic states, in the DFT code, 4 runs (107 to 108 atoms): 356 to 770 s each on 8 vCPUs (AMD EPYC, AMD EPYC 9755)."]}